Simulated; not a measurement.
{"formula": "NH4AgMoS4", "space_group": "I-4", "property": "piezoelectric response", "method": {"name": "r²SCAN+rVV10, from the Berry phases and stresses of strained cells, the Born charges and the vibrations at Γ, at 0 K, with the response to a field in r²SCAN", "program": "dft", "known_error": "In our tests of r²SCAN on three crystals like wurtzite, d₃₃ was 2 to 20% from the measured one, and a soft crystal's coefficients, or those whose electrons' and atoms' parts largely cancel, can be much further off."}, "notes": ["The remaining notes are on the crystal's structure and ground state.", "r²SCAN+rVV10 puts Cu's and Ag's filled d levels too high, so such a compound's gap is typically 0.6 to 1.1 eV too narrow, and can close."], "values": {"largest_longitudinal_e_C_per_m2": null, "largest_longitudinal_d_pC_per_N": null, "largest_shear_d_pC_per_N": null, "size_of_hydrostatic_d_pC_per_N": null, "largest_longitudinal_g_mV_m_per_N": null, "largest_thickness_coupling_k2_percent": null, "largest_shear_thickness_coupling_k2_percent": null, "largest_clamped_film_e31f_C_per_m2": null, "largest_harvesting_figure_GPa": null, "e_C_per_m2": null, "d_pC_per_N": null}, "structure": {"cell": {"a": 7.889, "c": 5.778}, "sites": [["Ag", "2a", 0, 0, 0], ["Mo", "2b", 0, 0, 0.5], ["N", "2c", 0, 0.5, 0.25], ["H", "8g", 0.0444, 0.4022, 0.3506], ["S", "8g", 0.121, 0.7976, 0.7069]], "relaxed_in": "r²SCAN+rVV10", "starting_structure": "a calculated one from the Materials Project"}, "ground_state": {"method": "r²SCAN+rVV10", "program": "dft", "energy_above_hull_meV_per_atom": 56, "magnetic_order": "none"}, "notes_on_the_results": {"notes": ["No reliable coefficients were found. A vibration at Γ is imaginary, at 165i cm⁻¹, so in r²SCAN+rVV10 the crystal would distort, unless zero-point motion or heat holds it. The response to a strain is given only at a minimum. That vibration's kinetic energy is 96% H."]}, "run_times": {"this_property": ["r²SCAN+rVV10 finite-difference Γ-point phonons with their ground state (11 atoms, 96 k-points): 89 s on 16 vCPUs (Intel Xeon).", "r²SCAN DFPT permittivity and Born charges with their ground state (11 atoms, 96 k-points, further k-points of its own for the field's response): 10 s on 16 vCPUs (AMD EPYC).", "Together these used 26 vCPU-minutes."]}}